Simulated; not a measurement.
{"formula": "Cu2ZnSI2", "space_group": "Cmc2_1", "property": "electric field gradients and quadrupole couplings", "method": {"name": "r²SCAN+rVV10", "program": "dft", "known_error": "In our tests on 74 crystals, 83 quadrupole couplings of various elements lay typically 10% from the measured ones, and within 25% four times in five, though small ones can be far off."}, "notes": ["The gradients are for atoms at rest. Vzz is the tensor's principal value of largest size. A coupling is the size of eQVzz/h, for the isotope's tabulated quadrupole moment Q (Stone, IAEA, INDC(NDS)-0833, 2021).", "Spin–orbit coupling is left out, which can move the gradients at and beside I. In our tests it moved some heavy elements' by next to nothing, and Bi's in Bi₂Se₃ by over half.", "The remaining notes are on the crystal's structure and ground state.", "r²SCAN binds monovalent Cu in halides too weakly against divalent Cu and the metal, by 0.3 to 0.5 eV for each Cu atom in our tests against measurement. So it makes the real CuCl, CuBr and CuI unstable, and halides with less Cu too stable.", "r²SCAN+rVV10 puts Cu's and Ag's filled d levels too high, so such a compound's gap is typically 1 to 2 eV too narrow, and can close."], "structure": {"cell": {"a": 12.339, "b": 7.04, "c": 6.68}, "sites": [["Cu", "8b", 0.1457, 0.1891, 0], ["Zn", "4a", 0, 0.3806, 0.4517], ["S", "4a", 0, 0.3373, 0.1144], ["I", "8b", 0.1648, 0.1699, 0.6103]], "relaxed_in": "r²SCAN+rVV10", "starting_structure": "a calculated one, made by putting other elements into a structure from the Materials Project or the Crystallography Open Database and relaxing it with the learned potential PET-OMat"}, "values": {"sites": {"Cu": {"Vzz_1e21_V_per_m2": -4.12, "asymmetry": 0.08, "Vzz_axis": "towards a neighbouring S", "isotope": "63Cu", "quadrupole_coupling_size_MHz": 21.9, "highest_NQR_line_MHz": 11.0}, "Zn": {"Vzz_1e21_V_per_m2": -8.24, "asymmetry": 0.48, "isotope": "67Zn", "quadrupole_coupling_size_MHz": 24.3, "highest_NQR_line_MHz": 7.0}, "S": {"Vzz_1e21_V_per_m2": 3.76, "asymmetry": 0.71, "isotope": "33S", "quadrupole_coupling_size_MHz": 6.31, "highest_NQR_line_MHz": 3.41}, "I": {"Vzz_1e21_V_per_m2": 6.32, "asymmetry": 0.1, "isotope": "127I", "quadrupole_coupling_size_MHz": 105, "highest_NQR_line_MHz": 31.5}}}, "ground_state": {"method": "r²SCAN+rVV10", "program": "dft", "energy_above_hull_meV_per_atom": 45, "magnetic_order": "none"}, "notes_on_the_results": {"notes": ["Among the atoms of Cu, Vzz lies along 4 different directions.", "By Löwdin's projections, Cu's d orbitals hold 9.89 electrons, and dxy + dx²−y² − (dxz + dyz)/2 − dz² is +0.03, with z along the axis of Vzz. These counts move charge from anions to cations, so they compare only between sites with like neighbours, and to about 0.03 electron. A positive imbalance makes Vzz more positive, but uneven p orbitals, which aren't counted, often outweigh it."]}, "run_times": {"this_property": ["r²SCAN+rVV10 single point with electric field gradients (12 atoms, 128 k-points): 72 s on 4 vCPUs (Intel Xeon).", "r²SCAN+rVV10 single point (12 atoms, 128 k-points): 1.7 min on 4 vCPUs (Intel Xeon).", "Together these used 12 vCPU-minutes."]}}